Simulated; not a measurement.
{"formula": "YSF", "space_group": "P4/nmm", "property": "point defect", "of": {"defect": "P on S's site"}, "method": {"name": "r²SCAN supercell at one k-point, searched from several starting structures in PBEsol, corrected for its size, and set against HSE06's band edges", "program": "VASP 6.6.1, with our DFT code for the band edges and the permittivity, and pydefect 0.10.1 for the correction", "known_error": "Twenty-four acceptors' levels were 0.26 eV from measured ones on average, and mostly too deep; formation energies were 0.5 eV off for Schottky and Frenkel pairs, nearly all in halides, and a like calculation of neutral oxygen vacancies was 0.8 eV off."}, "notes": ["Charges from +3 to −1 were calculated, in a supercell of 48 atoms whose images lie 10.2 Å apart. There, at one mean-value k-point, away from Γ, VASP relaxed 15 defect structures with PBEsol, and then, with r²SCAN, the best at each charge that the defect held. A relaxation stops, often at its first step in the second functional, once it is predicted to gain under 4 meV more in the first or 8 meV in the second, and that gain is counted. One that runs out of steps may have up to 50 meV left. The size correction (after Kumagai and Oba) uses a static permittivity of 14.4 to 16.1 by axis.", "Only the nearest neighbours are listed, so longer bonds may be left out.", "The remaining notes are on the crystal's structure and ground state.", "The gap in r²SCAN is typically 20 to 30% too narrow, by our tests."], "caution": "Some of these results are doubtful; see the notes after them.", "values": {"stable_charges": null, "transition_levels": null, "formation_energy_with_fermi_level_at_valence_band_top_eV": null, "formation_energy_with_fermi_level_in_mid_gap_eV": null}, "structure": {"origin_choice": 2, "cell": {"a": 3.777, "c": 6.822}, "sites": [["Y", "2c", 0.25, 0.25, 0.227], ["S", "2c", 0.25, 0.25, 0.6457], ["F", "2a", 0.75, 0.25, 0]], "relaxed_in": "r²SCAN", "starting_structure": "a calculated one from the Materials Project"}, "ground_state": {"method": "r²SCAN", "program": "our DFT code", "energy_above_hull_meV_per_atom": 0, "magnetic_order": "none"}, "notes_on_the_results": {"notes": ["The band edges are HSE06's, by our DFT code, 2.3 eV apart. Aligned by the mean electrostatic potential, HSE06's valence-band top lies 0.38 eV below r²SCAN's, and its conduction-band bottom 0.12 eV above r²SCAN's, whose gap is 1.78 eV with the supercell's settings. Unless it is said below, a deep level stays put while those edges move, so its depth changes by that edge's shift.", "The defect's levels aren't settled, since at a charge of +1 a run didn't finish or didn't settle.", "The study goes on without counting those runs of the defect, so none of the numbers below is settled. As the Fermi level rises through the gap, the defect's charge goes from +3 to +1, then 0, then −1. (+3/+1) lies 0.71 eV above the valence-band top and 1.57 eV below the conduction-band bottom. It takes more than one electron at once (negative U), and there the charge +2 lies 0.13 eV higher. (+1/0) lies 1.21 eV above the valence-band top and 1.07 eV below the conduction-band bottom. (0/−1) lies 1.41 eV above the valence-band top and 0.88 eV below the conduction-band bottom. A missing state could only deepen the acceptor level.", "At a charge of −1, it has 5 Y at 2.77 to 2.81 Å, 4 F at 3.14 Å and 4 S at 3.34 Å, where S had 5 Y at 2.81 to 2.86 Å, 4 F at 3.07 Å and 4 S at 3.33 Å. At a charge of 0, with one unpaired electron and 56% of the atoms' spin on one P, it has 5 Y at 2.79 to 3.05 Å, 4 F at 3.03 Å and 4 S at 3.34 Å, where S had 5 Y at 2.81 to 2.86 Å, 4 F at 3.07 Å and 4 S at 3.33 Å. At a charge of +1, it has 3 S at 2.21 to 3.24 Å, 4 Y at 2.69 to 2.90 Å and 2 F at 3.17 Å, where S had 5 Y at 2.81 to 2.86 Å, 4 F at 3.07 Å and 4 S at 3.33 Å (of which 1 Y is now 3.34 Å away, 1 S is now 3.55 Å away and 2 F are now 3.28 Å away), and lies 0.5 Å off the site. At a charge of +3, it has 4 S at 2.14 to 3.40 Å and 3 Y at 2.64 to 2.99 Å, where S had 5 Y at 2.81 to 2.86 Å, 4 F at 3.07 Å and 4 S at 3.33 Å (of which 2 Y are now 3.75 to 3.80 Å away and 4 F are now 3.45 to 4.01 Å away), and lies 1.1 Å off the site.", "Formation energy, not settled: 1.60 eV with the Fermi level in mid-gap (−0.96 eV at the valence-band top and 0.79 eV at the conduction-band bottom), under the conditions of growth that favour the defect most, with chemical potentials, counted from the elements at 0 K, of −0.15 eV for P and −1.67 eV for S, in equilibrium with solid YF₃ from the Materials Project, solid YP from the Materials Project and solid YPS from the Materials Project. Where the energy is below zero, the defect would form until it had moved the Fermi level.", "At a charge of −1 the defect can capture a hole from the valence-band top, which frees 1.41 eV. Its luminescence isn't settled, since its levels aren't, so these numbers are only for information. The atoms then move, by 2.1 amu^½ Å in mass-weighted distance, and give 0.59 eV to phonons, so the emission peaks at 0.81 eV. Of that relaxation, 0.26 eV is the correction for the cell's size, mostly for the ions' polarisation beyond it. The motion and its forces are only those within the cell. By the forces that set off that motion, the phonons' mean energy is 31 meV, and so the Huang–Rhys factor is 19. That makes the band 0.32 eV wide at half its height in the cold, and 0.44 eV at 300 K. The two states' parabolas cross 0.28 eV up, which is the classical barrier to capture without light. Any error in HSE06's gap passes into these energies.", "At a charge of +1 at least one starting structure didn't settle, or rearranged the whole cell, and is left out.", "The remaining notes are on the crystal's structure and ground state.", "Only estimates put some other structures of this formula higher, so one may still be lower. They rest partly on a stored DFT result in our DFT code's r²SCAN, and partly on a structure that a learned potential relaxed, and DFT didn't."]}, "run_times": {"this_property": ["Our DFT code, r²SCAN single point (6 atoms, 100 k-points): 4 s on 4 vCPUs (AMD EPYC).", "Our DFT code, HSE06 single point (6 atoms, 108 k-points): 10 s on 16 vCPUs (AMD EPYC).", "Our DFT code, r²SCAN single point with band energies (6 atoms, 216 k-points, bands at 4 k-points): 6 s on 4 vCPUs (AMD EPYC).", "Our DFT code, r²SCAN DFPT Γ-point phonons, permittivity and Born charges with their ground state (6 atoms, 150 k-points, further k-points of its own for the field's response): 30 s on 4 vCPUs (AMD EPYC).", "pydefect, finite-size charge corrections, 16 runs: 2 to 3 s each on 4 vCPUs, summing to 41 s.", "Its runs, timed or not, include those on the perfect crystal, and any on an element, but not those behind its hull of competing phases."]}}